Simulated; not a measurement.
{"formula": "K3Fe2Se4", "space_group": "Pnma", "property": "electric field gradients and quadrupole couplings", "method": {"name": "r²SCAN+rVV10", "program": "dft", "known_error": "In our tests on 74 crystals, none a known magnet or with a U, 83 quadrupole couplings lay typically 10% from the measured ones, but small ones can be far off, and in four salts with nearly degenerate d orbitals Fe's Mössbauer splittings were mostly 1.6 to 3 times too large."}, "notes": ["The gradients are for atoms at rest. Vzz is the tensor's principal value of largest size. A coupling is the size of eQVzz/h, for the isotope's tabulated quadrupole moment Q (Stone, IAEA, INDC(NDS)-0833, 2021). A site's number counts its element's sites in the structure's order.", "The gradients are those of the magnetic state, whose order, uneven filling of the orbitals or slight distortion can give a site a gradient or an asymmetry that the structure's symmetry forbids. Where it makes a site's atoms differ, the largest is given. An NQR line leaves out the hyperfine field of that order, which would split it.", "The remaining notes are on the crystal's structure and ground state.", "Without a U, the gap in r²SCAN+rVV10 of a compound with moments on an open d shell can be several times too narrow.", "r²SCAN+rVV10 can choose the wrong magnetic order, or give one to a crystal that really has none."], "values": {"sites": {"K1": {"Vzz_1e21_V_per_m2": -1.54, "asymmetry": 0.24, "Vzz_axis": "at 20° to its shortest bond (to Se)", "isotope": "39K", "quadrupole_coupling_size_MHz": 2.25, "highest_NQR_line_MHz": 1.14}, "K2": {"Vzz_1e21_V_per_m2": -0.87, "asymmetry": 0.57, "Vzz_axis": "at 24° to its shortest bond (to Se)", "isotope": "39K", "quadrupole_coupling_size_MHz": 1.27, "highest_NQR_line_MHz": 0.668}, "Fe": {"Vzz_1e21_V_per_m2": 7.52, "asymmetry": 0.55}, "Se1": {"Vzz_1e21_V_per_m2": -8.37, "asymmetry": 0.21}, "Se2": {"Vzz_1e21_V_per_m2": -7.47, "asymmetry": 0.3}, "Se3": {"Vzz_1e21_V_per_m2": -7.54, "asymmetry": 0.19}}}, "structure": {"cell": {"a": 7.434, "b": 11.078, "c": 11.983}, "sites": [["K", "4c", 0.0848, 0.25, 0.2359], ["K", "8d", 0.0703, 0.0703, 0.8654], ["Fe", "8d", 0.0468, 0.1296, 0.5295], ["Se", "4c", 0.3037, 0.25, 0.4654], ["Se", "4c", 0.4025, 0.25, 0.8291], ["Se", "8d", 0.1573, 0.557, 0.6121]], "relaxed_in": "r²SCAN+rVV10", "starting_structure": "a measured one from the Crystallography Open Database"}, "ground_state": {"method": "r²SCAN+rVV10", "program": "dft", "energy_above_hull_meV_per_atom": 0, "magnetic_order": "antiferromagnetic"}, "run_times": {"this_property": ["r²SCAN+rVV10 single point with electric field gradients (36 atoms, 54 k-points, spin-polarised): 4.3 min on 16 vCPUs (AMD EPYC)."]}}